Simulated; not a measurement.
{"formula": "LiYF4", "space_group": "I4_1/a", "property": "a calculation that gave no result", "of": "the optical frequencies, with the atoms that move in each", "method": {"name": "lattice dynamics at Γ, starting from the crystal as relaxed in LAK", "program": "VASP 6.6.1", "in_general": "The harmonic frequencies at the zone centre of the primitive cell are calculated in the ground state's own method and magnetic order, for a metal or an insulator. They leave out the longitudinal shift, anharmonicity and the rest of the zone, so they can't show that a crystal is stable. Against 15 or more crystals' measurements, r²SCAN's and HSE06's highest frequency was typically 2 or 3% off, more if soft. Our DFT code gives the force constants, or VASP the forces on displaced atoms, from which our own scripts take them. The scripts impose the crystal's symmetry and the acoustic sum rule, and find the modes."}, "notes": ["Its times may leave out other runs that it had begun."], "structure": {"origin_choice": 2, "cell": {"a": 5.168, "c": 10.8}, "sites": [["Li", "4a", 0, 0.25, 0.125], ["Y", "4b", 0, 0.25, 0.625], ["F", "16f", 0.1619, 0.029, 0.7943]], "relaxed_in": "LAK", "starting_structure": "a measured one from the Crystallography Open Database"}, "notes_on_the_results": {"notes": ["VASP's forces in the displaced cells contradict one another, since two force constants that have to be equal differ by 2.9 eV/Å²."]}, "run_times": {"this_calculation": ["VASP, LAK forces in one displaced cell for Γ phonons, 10 runs (12 atoms, 75 k-points): 86 s to 2.9 min each on 16 vCPUs, summing to 19 min."]}}